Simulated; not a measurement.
{"formula": "Zr5P2Se4", "space_group": "R-3m", "property": "band gap", "method": {"name": "HSE06, without phonons or spin–orbit coupling", "program": "dft", "known_error": "In our tests HSE06 closed several narrow gaps, of up to 0.3 eV, and an optical one of 0.75 eV. A zero can also be false where the real crystal has a lower symmetry."}, "notes": ["The calculation keeps the crystal's symmetry, so it could miss a gap that needs orbitals or charges to order, or atoms to pair."], "structure": {"cell": {"a": 3.691, "c": 58.204}, "sites": [["Zr", "3a", 0, 0, 0], ["Zr", "6c", 0, 0, 0.0624], ["Zr", "6c", 0, 0, 0.446], ["P", "6c", 0, 0, 0.2466], ["Se", "6c", 0, 0, 0.1408], ["Se", "6c", 0, 0, 0.3633]], "relaxed_in": "r²SCAN+rVV10", "starting_structure": "a guess, made by putting other elements into another crystal's structure, and relaxing or resizing it with learned potentials"}, "values": {"band_gap_eV": 0.0}, "ground_state": {"method": "r²SCAN+rVV10", "program": "dft", "energy_above_hull_meV_per_atom": 56, "band_gap_eV": 0.0, "magnetic_order": "none"}, "run_times": {"this_property": ["HSE06 single point with band energies (11 atoms, 100 k-points, bands at 8 k-points): 41 s on 16 vCPUs (AMD EPYC)."]}}